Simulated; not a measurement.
{"formula": "Ca4TbO(BO3)3", "space_group": "Cm", "property": "Pockels effect", "method": {"name": "r²SCAN perturbation theory for χ⁽²⁾, the Raman tensors, the Born charges and the vibrations at Γ, in a clamped cell at 0 K and at low optical frequency", "program": "Our DFT code, with our own scripts for combining those by Veithen, Gonze and Ghosez's formula", "known_error": "In our tests on ten bulk crystals with gaps over 1.5 eV in r²SCAN, a main entry was typically 16% from the measured one and 0.6 to 1.3 times it, but three or four times off against films of AlN and GaN, and other entries were rougher."}, "notes": ["r is in Voigt's notation, with x along a, y along b and z normal to both. Symmetry gives the entries that aren't listed, and all change sign in the inverted crystal.", "Each largest value is over all polarisations of the light and directions of the field. The field's sense, which isn't given, is the one that makes r positive, and its parts' signs follow that.", "A field E changes the refractive index n by −n³rE/2.", "The electrons' and the ions' parts are given for the six largest entries only.", "The tests that give the known error had no compound of Tb.", "The remaining notes are on the crystal's structure and ground state.", "Tb is calculated as trivalent, with its 4f electrons held in the core, so their moment and levels are left out. Its PAW file is pslibrary's, regenerated with an added f projector that was set by agreement with VASP.", "Tb's filled 4f level can really lie above the anions' bands, and narrow the gap greatly.", "The gap in r²SCAN is usually too narrow, unless a real 4f level lies inside it."], "structure": {"cell": {"a": 8.064, "b": 15.968, "c": 3.536, "beta": 101.28}, "sites": [["Ca", "4b", 0, 0.1122, 0], ["Ca", "4b", 0.1215, 0.3171, 0.3268], ["Tb", "2a", 0.3605, 0, 0.6739], ["B", "2a", 0.7324, 0, 0.3723], ["B", "4b", 0.309, 0.1938, 0.7545], ["O", "2a", 0.1879, 0, 0.0945], ["O", "2a", 0.5581, 0, 0.2757], ["O", "4b", 0.1508, 0.1722, 0.5574], ["O", "4b", 0.3188, 0.4252, 0.4205], ["O", "4b", 0.3298, 0.2683, 0.9521], ["O", "4b", 0.4458, 0.1414, 0.75]], "relaxed_in": "r²SCAN", "starting_structure": "a calculated one from the Open Quantum Materials Database"}, "values": {"largest_r_pm_per_V": 2.22, "largest_n3r_pm_per_V": 11.9, "largest_n3r_over_the_permittivity_along_the_field_pm_per_V": 1.12, "of_the_largest_r": {"light_polarised": "at θ = 40° from z and φ = 0° from x", "field": "at θ = 39° from z and φ = 0° from x", "electrons_part_pm_per_V": 0.88, "ions_part_pm_per_V": 1.33, "clamped_permittivity_along_the_field": 10.6, "vibrations_that_give_most": [{"frequency_cm-1": 112, "part_pm_per_V": 0.44, "kinetic_energy": "57% on Ca and 33% on O"}, {"frequency_cm-1": 389, "part_pm_per_V": 0.39, "kinetic_energy": "97% on O"}, {"frequency_cm-1": 253, "part_pm_per_V": 0.25, "kinetic_energy": "73% on O, 13% on Ca and 11% on B"}]}, "r_pm_per_V": {"r62": -1.43, "r42": -1.08, "r33": 1.06, "r21": -1.03, "r31": 1.03, "r11": 0.92, "r53": 0.81, "r13": 0.73, "r23": -0.66, "r51": 0.42}, "electrons_parts_pm_per_V": {"r62": -0.76, "r42": -0.5, "r33": 0.3, "r21": -0.77, "r31": 0.42, "r11": 0.25}, "ions_parts_pm_per_V": {"r62": -0.67, "r42": -0.58, "r33": 0.76, "r21": -0.26, "r31": 0.61, "r11": 0.68}, "refractive_indices_for_light_polarised": {"at θ = 27° from z and φ = 180° from x": 1.719, "along b": 1.748, "at θ = 63° from z and φ = 0° from x": 1.756}}, "ground_state": {"method": "r²SCAN", "program": "our DFT code", "energy_above_hull_meV_per_atom": 2, "magnetic_order_without_4f_moments": "none"}, "notes_on_the_results": {"notes": ["The electrons' response keeps r²SCAN's own gap, which is about 5.1 eV on its k-mesh, though a mesh can miss the band edges. The cell is clamped, as above its acoustic resonances, so the part that a piezoelectric strain adds is left out.", "The product n³r is largest for about the same light and field as r.", "The ratio of n³r to the clamped permittivity along the field is largest for about the same light and field as r."]}, "run_times": {"this_property": ["Our DFT code, r²SCAN DFPT Raman tensors and χ⁽²⁾ with their ground state (18 atoms, 20 k-points, 24-point k-mesh for the field's response in a reduced basis): 7.2 min on 16 vCPUs (AMD EPYC).", "Our DFT code, r²SCAN DFPT Γ-point phonons, permittivity and Born charges with their ground state (18 atoms, 48 k-points): 8.3 min on 16 vCPUs (AMD EPYC).", "Together these used 4.1 vCPU-hours."]}}